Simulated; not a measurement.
{"formula": "BaSn2", "space_group": "P-3m1", "property": "vacancy", "of": {"defect": "Ba vacancy", "charge": 0}, "method": {"name": "r²SCAN supercell, relaxed in a fixed cell", "program": "dft", "known_error": "In 25 pure metals the vacancy's energy was 0.3 eV from the measured one on average and up to 1.1 eV off; no alloy or metallic compound was checked, and of magnetic compounds only two oxides, whose O vacancies were 0.3 and 0.9 eV too high."}, "notes": ["It is in a supercell of 72 atoms that repeats every 11.2 Å.", "In the compound the chemical potential of Ba is at most its element's, and wherever it is lower, the vacancy costs less by as much.", "The values leave out spin–orbit coupling."], "caution": "Some of these results are doubtful; see the notes after them.", "values": {"formation_energy_with_its_atom_put_in_its_element_eV": 2.79, "the_same_with_no_atom_moved_eV": 2.94, "element_as": "bcc Ba (space group Im-3m)", "change_of_net_moment_muB": 0.0}, "structure": {"cell": {"a": 4.705, "c": 5.623}, "sites": [["Ba", "1a", 0, 0, 0], ["Sn", "2d", "1/3", "2/3", 0.3972]], "relaxed_in": "r²SCAN", "starting_structure": "a measured one from the Crystallography Open Database"}, "ground_state": {"method": "r²SCAN", "program": "dft", "energy_above_hull_meV_per_atom": 0, "magnetic_order": "none"}, "notes_on_the_results": {"notes": ["The energy with no atom moved is rough, since it adds the gain by relaxing as found on the relaxation's coarser k-points.", "Relaxing moves the nearest atoms: 6 Sn by 0.12 Å inwards.", "The defect shifts the Fermi level of so small a cell, so the energy can lie 0.5 eV above a lone defect's.", "The final run's finer k-points lowered the vacancy's energy by 0.08 eV, which is included. A learned potential (PET-OMat) gave DFT its first guess, and found no other low minimum by pushing the atoms around this vacancy.", "The remaining notes are on the crystal's structure and ground state.", "The ground state's bands, in r²SCAN, touch or overlap only slightly, and that functional can close a real gap."]}, "run_times": {"this_property": ["The learned potential PET-OMat, relaxations of a supercell with a vacancy (71 atoms, 1 defect position): 39 s on 16 vCPUs (AMD EPYC).", "r²SCAN relaxation in a fixed cell, 2 runs (2×2×2 k-mesh, 4 steps): 27 s (71 atoms) and 33 s (72 atoms) on 16 vCPUs (AMD EPYC).", "r²SCAN single point, 4 runs (71 atoms): from 19 s (2×2×2 k-mesh) to 46 s (2×2×2 k-mesh, spin-polarised) on 16 vCPUs (AMD EPYC), summing to 2.4 min.", "r²SCAN single point, 2 runs (3 atoms): 6 s (192 k-points) and 9 s (576 k-points) on 4 vCPUs (AMD EPYC).", "Together these used 65 vCPU-minutes.", "Its runs, timed or not, include those on the perfect crystal, but not any shared ones behind its element's energy."]}}